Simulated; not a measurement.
{"formula": "Ti3SnO", "space_group": "Cmcm", "property": "orbital make-up of the electronic states", "method": {"name": "r²SCAN, with Löwdin's projections of the states", "program": "our DFT code", "known_error": "In our tests on 61 crystals, our DFT code and VASP agreed within 0.05 eV on a centre and 1 point on a share nine times in ten, but another choice of orbitals often changes a share by 10 to 60% of itself, and typically moves a centre by 0.1 eV, or by 0.3 for an early metal's d and 0.7 for a metal's p."}, "notes": ["Our DFT code projects the states on free atoms' orbitals, made orthogonal by Löwdin's method, and our own script averages over energy, so counts and shares are approximate.", "A shell's centre is the mean energy of the middle 80% of its filled states, over all its element's atoms, and its marks are the means around their 10% and 90% points. Its count includes its share of the bonds, so a formally empty shell has one too.", "What a shell has below the lowest energy that is counted, as in the 2s bands of N, O and F, is left out, so its count can be short.", "Energies are from the Fermi level, and states are counted down to −12 eV, or −17 for Sn 5s. A shell may have gaps between its marks, so its centre is a mean and needn't be a level. Weight in a distant band can pull a mark far out, and the centre too.", "Densities of states are of both spins, and are converged to about 5%, except beside narrow peaks and in dips. Those at the Fermi level are averaged over about 0.1 eV, so beside a steep edge they take in its tail.", "The rest of the states lies in shells that aren't named, such as most elements' outer s, or in no orbital, as between the atoms. Most metals' empty p shells aren't projected on, so their neighbours' counts and shares take in part of that weight.", "These states are calculated without spin–orbit coupling, which would split Sn 5p."], "values": {"filled_shells": {"Ti 3d": {"electrons_per_atom": 2.9, "centre_eV": -1.89, "lower_mark_eV": -6.5, "upper_mark_eV": -0.3}, "Sn 5s": {"electrons_per_atom": 1.3, "centre_eV": -8.55, "lower_mark_eV": -10.1, "upper_mark_eV": -5.3}, "Sn 5p": {"electrons_per_atom": 3.1, "centre_eV": -3.46, "lower_mark_eV": -6.1, "upper_mark_eV": -1.8}, "O 2p": {"electrons_per_atom": 4.9, "centre_eV": -7.8, "lower_mark_eV": -8.4, "upper_mark_eV": -6.9}}, "states_at_the_fermi_level_per_eV_per_atom": 0.69, "mean_states_per_eV_per_atom_in_ranges_from_the_fermi_level": {"−1.5 to 0 eV": 0.65, "−0.3 to 0 eV": 0.66, "0 to 0.3 eV": 0.84, "0 to 1.5 eV": 1.03}, "shares_at_the_fermi_level_percent": {"Ti 3d": 88, "Sn 5p": 4, "O 2p": 2, "Sn 5s": 1, "the rest": 5}, "states_at_the_fermi_level_per_eV_per_atom_of_its_element": {"Ti 3d": 1.02, "Sn 5s": 0.021, "Sn 5p": 0.14, "O 2p": 0.061}}, "structure": {"cell": {"a": 3.129, "b": 11.186, "c": 8.466}, "sites": [["Ti", "4c", 0, 0.0285, 0.25], ["Ti", "8f", 0, 0.379, 0.0362], ["Sn", "4c", 0, 0.7432, 0.25], ["O", "4a", 0, 0, 0]], "relaxed_in": "r²SCAN", "starting_structure": "a calculated one from the Open Quantum Materials Database"}, "ground_state": {"method": "r²SCAN", "program": "our DFT code", "energy_above_hull_meV_per_atom": 59, "magnetic_order": "none"}, "notes_on_the_results": {"notes": ["Within 1.5 eV of the Fermi level the density of states, per eV and atom and averaged over about 0.1 eV, is highest (1.33) at +1.05 eV. Within 1.5 eV of the Fermi level it is lowest (0.53) at −0.50 eV."]}, "run_times": {"this_property": ["Our DFT code, r²SCAN single point with density of states (10 atoms, 720 k-points, 3,872-point k-mesh for the density of states): 35 s on 16 vCPUs (AMD EPYC)."]}}